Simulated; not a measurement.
{"formula": "ZrSi", "space_group": "Cmcm", "property": "relaxed structure and formation energy", "method": {"name": "r²SCAN", "program": "dft", "known_error": "On alloys and other crystals with few anions or none in our tests, it missed measured formation enthalpies by 0.05 eV per atom and volumes by 1.5% on average."}, "notes": ["A learned potential took the relaxation's first steps, and DFT finished it. No distortion of lower symmetry was looked for, except any that an order of spins or orbitals brings, so the crystal may be unstable against one.", "The hull is built from a list of measured and predicted phases of these elements, in the same method. Most of those were relaxed by a learned potential and then loosely by DFT, which in a few left the potential's cell as it was.", "In our tests the cohesive energies of 22 transition metals missed by 0.4 eV per atom on average, and a compound carries its elements' errors in proportion.", "The states at the Fermi level are averaged over about 0.1 eV.", "The formation energy is relative to ω-Zr (lower in r²SCAN than its usual form) and diamond Si."], "values": {"formation_energy_eV_per_atom": -0.98, "energy_above_hull_meV_per_atom": 0, "cohesive_energy_eV_per_atom": 6.16, "band_gap_eV": 0.0, "states_at_fermi_level_per_eV_per_atom": 0.24, "unenhanced_sommerfeld_coefficient_mJ_per_K2_per_mol_of_atoms": 0.57, "density_g_per_cm3": 5.62, "volume_Å3_per_atom": 17.62, "magnetic_order": "none", "dimensions_of_bonding": 3, "is_polar": false, "nearest_neighbours_Å": {"Si–Si": 2.44, "Zr–Si": 2.74}, "neighbours": {"Zr": "7 Si (4 at 2.74, 1 at 2.75 and 2 at 2.91 Å) and 6 Zr (4 at 3.38 and 2 at 3.45 Å)", "Si": "2 Si at 2.44 Å (101° apart) and 7 Zr (4 at 2.74, 1 at 2.75 and 2 at 2.91 Å)"}, "lowest_mixture_of_other_formulas": [{"formula": "Zr5Si4", "space_group": "P4_12_12", "share_of_atoms": 0.75, "formation_energy_eV_per_atom": -0.951, "structure_is_from": "the Materials Project"}, {"formula": "ZrSi2", "space_group": "Cmcm", "share_of_atoms": 0.25, "formation_energy_eV_per_atom": -0.658, "structure_is_from": "the Materials Project"}], "energy_above_that_mixture_meV_per_atom": -103}, "measured": ["Measured at an unlisted temperature: a = 3.764 Å, b = 9.917 Å and c = 3.748 Å (Izvestiya Akademii Nauk SSSR, Metally, page 209, 1969; COD 1530135). The relaxed volume is 0.7% larger. In the measured cell, the relaxed fractional coordinates put every atom within 0.01 Å of its measured place.", "Measured on ZrSi (phase not stated): band gap 0 eV (metallic, no gap).", "Measured on ZrSi (B27, Pnma): band gap 0 eV (metallic, no gap).", "Measured on ZrSi (phase not stated): density 5.5 g/cm³.", "Measured on ZrSi (Pnma): density 5.6 g/cm³.", "Measured on ZrSi (phase not stated): density 5.65 g/cm³ (X-ray density).", "Measured on ZrSi (phase not stated): formation enthalpy -35.4 kcal/mol, or -0.768 eV/atom (298 K).", "Measured on ZrSi (phase not stated): formation enthalpy -155 kJ/mol, or -0.802 eV/atom (298 K).", "Measured on ZrSi (phase not stated): formation enthalpy -35.4 kcal/mol (298 K).", "Measured: volume 17.49 Å³/atom (diffraction)."], "structure": {"cell": {"a": 3.768, "b": 9.945, "c": 3.761}, "sites": [["Zr", "4c", 0, 0.1451, 0.25], ["Si", "4c", 0, 0.4221, 0.25]], "relaxed_in": "r²SCAN", "before_relaxation": {"source": "a measured one from the Crystallography Open Database", "space_group": "Cmcm", "cell": {"a": 3.764, "b": 9.917, "c": 3.748}, "sites": [["Zr", "4c", 0, 0.1456, 0.25], ["Si", "4c", 0, 0.4224, 0.25]]}}, "notes_on_the_results": {"notes": ["Another structure of this formula, one from the Materials Project in space group Pnma, lies 1 meV per atom above the crystal, which counts as a tie, and has nearly the same volume.", "The relaxed crystal is itself among the listed phases, one from the Materials Project, and the Materials Project or the COD lists a sample in its space group.", "No lower state came from starting with parallel spins.", "Its electrons could fill whole bands, but these overlap the next by at least 1.08 eV."]}, "run_times": {"relaxation_and_ground_state": ["r²SCAN single point, 4 runs (4 atoms): from 2 s (480 k-points, light settings) to 11 s (480 k-points, spin-polarised, light settings) on 4 vCPUs (AMD EPYC), summing to 24 s.", "r²SCAN relaxation (4 atoms, 576 k-points, 7 steps): 27 s on 4 vCPUs (AMD EPYC).", "r²SCAN relaxation (4 atoms, 3,240 k-points, 6 steps): 17 s on 16 vCPUs (AMD EPYC).", "r²SCAN single point with band energies (4 atoms, 672 k-points, bands at 491 k-points): 8 s on 4 vCPUs (AMD EPYC).", "Together these used 8.5 vCPU-minutes."]}}